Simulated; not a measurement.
{"formula": "WO3", "space_group": "Pm", "property": "band gap under pressure", "method": {"name": "r²SCAN, from cells of slightly less and more volume with the shape and atoms relaxed, at 0 K", "program": "dft", "known_error": "In our tests of r²SCAN on nine mostly stiff crystals without moments, the gap's dE/d ln V was on average 1.0 eV from the measured one and its dE/dP 7 meV per GPa, though a soft crystal's error per GPa can be many times that."}, "notes": ["The slopes leave out spin–orbit coupling, which can change them.", "The remaining notes are on the crystal's structure and ground state.", "In a wide-gap oxide of Ti, V, Nb, Ta, Mo or W, the gap in r²SCAN is typically 0 to 15% below the measured edge of absorption, by our tests.", "With spin–orbit coupling a gap in r²SCAN is usually too narrow, so it needn't be nearer the real one than the gap without."], "caution": "Some of these results are doubtful; see the notes after them.", "structure": {"cell": {"a": 7.648, "b": 7.25, "c": 8.109, "beta": 100.1}, "sites": [["W", "1a", 0, 0, 0], ["W", "1a", 0.4863, 0, 0.0336], ["W", "1b", 0.5998, 0.5, 0.6068], ["W", "2c", 0.2194, 0.2549, 0.6977], ["W", "2c", 0.8427, 0.2444, 0.3269], ["O", "1a", 0.2333, 0, 0.6457], ["O", "1a", 0.2919, 0, 0.1196], ["O", "1a", 0.7708, 0, 0.9365], ["O", "1a", 0.865, 0, 0.4137], ["O", "1b", 0.2127, 0.5, 0.7809], ["O", "1b", 0.7062, 0.5, 0.808], ["O", "1b", 0.8517, 0.5, 0.2741], ["O", "2c", 0.0515, 0.2924, 0.5176], ["O", "2c", 0.0731, 0.1794, 0.8594], ["O", "2c", 0.4074, 0.3259, 0.5945], ["O", "2c", 0.4257, 0.185, 0.8882], ["O", "2c", 0.6419, 0.18, 0.1864], ["O", "2c", 0.7104, 0.3208, 0.4971], ["O", "2c", 0.9911, 0.1818, 0.1766]], "relaxed_in": "r²SCAN", "starting_structure": "a calculated one from the Materials Project"}, "values": {"gap_slope_with_pressure_meV_per_GPa": null, "gap_slope_with_log_volume_eV": null, "least_direct_gap_slope_with_log_volume_eV": null, "hydrostatic_bulk_modulus_GPa": null}, "ground_state": {"method": "r²SCAN", "program": "dft", "energy_above_hull_meV_per_atom": 59, "band_gap_eV": 3.11, "band_gap_with_spin_orbit_eV": 3.0, "magnetic_order": "none"}, "notes_on_the_results": {"notes": ["Under pressure the structure rearranges, with atoms moving by up to 0.14 Å, so the numbers that follow may be far off, and don't count as results. With 2% less and more volume (steps of 0.02 in ln V), and the shape and atoms relaxed, the pressure changes by +1.05 and −1.39 GPa, which is a bulk modulus of 60.9 GPa. Each 1% of volume changes a by −0.05%, b by 0.18% and c by 0.87%, and the angles too. The r²SCAN gap changes by −17 meV when squeezed and by +27 meV when stretched. Those make no single slope. The squeezed side alone gives a dE/d ln V of 0.84 eV and the stretched side 1.36, and neither counts as a result. The least direct gap changes by −12 meV when squeezed and by +23 meV when stretched. Those make no single slope. The squeezed side alone gives a dE/d ln V of 0.61 eV and the stretched side 1.16, and neither counts as a result.", "Its elastic constants didn't settle whether the structure is mechanically stable, and these results are for it with its symmetry kept.", "The remaining notes are on the crystal's structure and ground state.", "The crystal lies 59 meV per atom above another structure of this formula, a measured one (COD 2106293) in space group P-1."]}, "run_times": {"this_property": ["r²SCAN relaxation in a fixed cell, 9 runs (28 atoms, 90 k-points): from 38 s (4 steps) to 1.7 min (6 steps) on 16 vCPUs, summing to 10 min.", "r²SCAN single point with band energies, 3 runs (28 atoms, 24 k-points): from 13 s (bands at 39 k-points) to 30 s (bands at 37 k-points) on 16 vCPUs, summing to 56 s.", "Together these used 3.0 vCPU-hours."]}}